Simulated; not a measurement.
{"formula": "MgAu2In", "space_group": "P2/m", "property": "plasma frequency and Fermi velocity", "method": {"name": "r²SCAN", "program": "The DFT code and BoltzTraP2 26.3.1", "known_error": "In our tests on 28 metals, its plasma frequencies missed the measured ones by 13% in the median and were mostly too high, most of all in the magnets Fe and FeSn, at 1.7 and 2.6 times the measured."}, "notes": ["BoltzTraP2 interpolated the bands from 5348 irreducible k-points. The sums over the Fermi surface are at 300 K, without spin–orbit coupling. The plasma frequency is Drude's, unscreened. All electrons are taken to have one mean free path λ, which isn't calculated. Correlations that make electrons heavier are left out."], "caution": "The crystal's structure or ground state is in some doubt; see the notes after the results.", "values": {"plasma_frequency_eV": 7.74, "rms_fermi_velocity_1e5_m_per_s": 12.2, "resistivity_times_mean_free_path_1e-16_ohm_m2": 10.4, "lowest_plasma_frequency_eV": 7.21, "highest_plasma_frequency_eV": 8.0, "resistivity_times_mean_free_path_along_best_axis_1e-16_ohm_m2": 9.86, "resistivity_times_mean_free_path_along_worst_axis_1e-16_ohm_m2": 11.4}, "structure": {"cell": {"a": 3.414, "b": 3.415, "c": 6.465, "beta": 90.46}, "sites": [["Mg", "1a", 0, 0, 0], ["Au", "2n", 0.4946, 0.5, 0.7718], ["In", "1c", 0, 0, 0.5]], "relaxed_in": "r²SCAN", "starting_structure": "a calculated one from the Alexandria database"}, "ground_state": {"method": "r²SCAN", "program": "dft", "energy_above_hull_meV_per_atom": 51, "magnetic_order": "none"}, "notes_on_the_results": {"notes": ["The plasma frequency is 8.00 eV at 7° from the normal to the bc plane, 7.97 along b and 7.21 at 7° from c, with a root mean square of 7.74. On their own k-mesh, these sums have 0.29 states per eV and atom at the Fermi level.", "The resistivity times λ is 9.86 × 10⁻¹⁶ Ω m² at 10° from the normal to the bc plane, 9.95 along b and 11.4 at 10° from c, with a harmonic mean of 10.4.", "The remaining notes are on the crystal's structure and ground state.", "The crystal's structure is within 0.1 Å of space group P4/mmm.", "Another structure of this formula, one built by analogy with a form of MgAu₂Ga, in space group P6_3/mmc, lies 21 meV per atom below the crystal."]}, "run_times": {"this_property": ["r²SCAN single point with band energies, 4 runs (4 atoms, 576 k-points): from 12 s (bands at 270 k-points) to 17 s (bands at 320 k-points) on 4 vCPUs (AMD EPYC), summing to 60 s.", "r²SCAN single point with band energies, 5 runs (4 atoms, 576 k-points): from 9 s (bands at 714 k-points) to 15 s (bands at 1,782 k-points) on 16 vCPUs (AMD EPYC), summing to 61 s.", "BoltzTraP2, band interpolation and Boltzmann transport, 3 runs (4 atoms): from 11 s (5 bands, 714 irreducible k-points) to 21 s (5 bands, 1,910 irreducible k-points) on 4 vCPUs (Intel Xeon), summing to 44 s.", "BoltzTraP2, band interpolation and Boltzmann transport (4 atoms, 5 bands, 5,348 irreducible k-points): 79 s on 32 vCPUs (AMD EPYC).", "Together these used 65 vCPU-minutes."]}}